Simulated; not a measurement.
{"formula": "CrZrTaO6", "space_group": "P4_2nm", "property": "spontaneous polarisation and its reversal", "method": {"name": "r²SCAN+U (U = 1 eV on Cr), with a search for a non-polar structure from which the Berry phase could be followed, at 0 K", "program": "The DFT code, with our own scripts for that search", "known_error": "The error of these figures isn't known, since our tests against measurement counted no such run."}, "notes": ["Of two far references that were found, DFT was given only the one that a learned potential, PET-OMat, chose after relaxing each itself. No value here is the potential's.", "References were sought only in the cell of the crystal's magnetic order. An antipolar order that needs a larger cell wasn't tried, and could lie far lower, even below the crystal.", "The search can miss a real ferroelectric, as in our tests it did NaNO₂, which reverses by turning its groups.", "The values leave out spin–orbit coupling.", "The remaining notes are on the crystal's structure and ground state.", "In our tests on oxides, the gap in r²SCAN with a U missed measured ones by 0.5 eV on average, and was about as often too wide as too narrow.", "r²SCAN+U can choose the wrong magnetic order, or give one to a crystal that really has none."], "caution": "Some of these results are doubtful; see the notes after them.", "structure": {"cell": {"a": 4.723, "c": 9.304}, "sites": [["Cr", "2a", 0, 0, 0], ["Zr", "2a", 0, 0, 0.3306], ["Ta", "2a", 0, 0, 0.6658], ["O", "4c", 0.1876, 0.1876, 0.833], ["O", "4c", 0.1988, 0.1988, 0.5095], ["O", "4c", 0.2008, 0.2008, 0.161]], "relaxed_in": "r²SCAN+U (U = 1 eV on Cr)", "starting_structure": "a calculated one from the Alexandria database"}, "values": {"spontaneous_polarisation_μC_per_cm2": null, "switching_barrier_upper_bound_meV_per_atom": null, "polar_well_depth_upper_bound_meV_per_atom": null, "ideal_switching_field_upper_bound_MV_per_cm": null}, "ground_state": {"method": "r²SCAN+U", "program": "dft", "energy_above_hull_meV_per_atom": 32, "magnetic_order": "antiferromagnetic"}, "notes_on_the_results": {"notes": ["This run failed a check, so its figures are only in these notes, as calculated, and aren't given as values. The non-polar structure that was found is so distant that, without a firm path to it, it says little of the polar well.", "No polarisation or barrier is given. The reference is a non-polar structure halfway to the reversed crystal, but the moments change on the way to it. Each atom is taken straight to a nearby place of its kind in the reversed copy, so routes on which a group turns far, and most on which layers slide, aren't tried.", "Relaxed with its symmetry held, the reference has space group P-1, and came out 228 meV per atom above the crystal.", "With its own axes and origin, it has a = 5.176 Å, b = 5.681 Å, c = 7.947 Å, alpha = 87.63°, beta = 89.48° and gamma = 87.41°, with Cr at 2i (0.1105, 0.3113, 0.247), Zr at 1a (0, 0, 0), Zr at 1h (0.5, 0.5, 0.5), Ta at 1b (0, 0, 0.5), Ta at 1e (0.5, 0.5, 0), O at 2i (0.0062, 0.9649, 0.2573), O at 2i (0.1627, 0.6823, 0.5676), O at 2i (0.1727, 0.668, 0.9276), O at 2i (0.307, 0.1912, 0.4534), O at 2i (0.3135, 0.2071, 0.0442) and O at 2i (0.386, 0.5564, 0.2397).", "The search found only far references, which take a large shear, or a shift of over 1.2 Å for some atom or 0.56 Å as a root mean square. A real crystal may well not switch by so long a route."]}, "run_times": {"this_property": ["The learned potential PET-OMat, screening of polarisation-switching paths (36 atoms, 2 paths): 38 s on 4 vCPUs (AMD EPYC).", "r²SCAN+U relaxation, 2 runs (36 atoms, 24 k-points, spin-polarised): 19 s (2 steps) and 90 s (15 steps) on 16 vCPUs (AMD EPYC).", "r²SCAN+U single point (36 atoms, 84 k-points, spin-polarised): 45 s on 16 vCPUs (AMD EPYC).", "r²SCAN+U single point with band energies, 2 runs (36 atoms, 84 k-points, spin-polarised): 58 s (bands at 38 k-points) and 96 s (bands at 108 k-points) on 16 vCPUs (AMD EPYC).", "r²SCAN+U single point with Berry-phase polarisation, 11 runs (36 atoms, 72 k-points, spin-polarised): 35 to 68 s each on 16 vCPUs, summing to 8.6 min.", "Together these used 3.7 vCPU-hours."]}}